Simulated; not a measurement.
{"formula": "BaScO3", "space_group": "Pm-3m", "property": "optical response and colour of a metal", "method": {"name": "r²SCAN", "program": "dft", "known_error": "In our tests on 21 metals, its reflectance near 633 nm missed the measured one by 4 percentage points in the median, but by 19 to 28 in copper, TiN and AuAl₂, and in an earlier test by 38 in VN."}, "notes": ["The spectrum is that of independent particles, without local fields or spin–orbit coupling. The free electrons' damping isn't calculated, but taken as 0.1 eV. The transitions between bands are smeared by 0.1 eV, and their lifetimes, which would smooth peaks and dips, are left out.", "A reflectance is a flat surface's at normal incidence, and the colour is that of its mirror reflection in daylight. They and ε are means over polarisations. The film is free-standing and has that mean ε, and the sunlight is AM1.5G. The sphere is far smaller than the wavelength, and a value for a range is a mean over photon energy. The dip is the lowest clear local minimum from 390 to 750 nm, and its place is only rough.", "These are the figures of the magnetic order that is given, and can change much with that order. The plasma energy and colour can be far off if the moments are false.", "The lowest plasmon is taken as the first energy at which ε₁ rises through zero with an ε₂ under 2, or under 5 if that zero is sharp. The strongest peak of energy loss can lie far higher.", "The remaining notes are on the crystal's structure and ground state.", "Without a U, r²SCAN can turn an insulating oxide or halide with moments into a metal.", "r²SCAN can give a metal moments that are too large, or that the real one lacks, and can choose the wrong order."], "caution": "Some of these results are doubtful; see the notes after them.", "values": {"unscreened_plasma_energy_of_free_electrons_eV": 2.52, "lowest_plasmon_eV": 1.4, "interband_onset_eV": null, "width_of_clear_window_above_plasmon_eV": 0.09, "reflectance_percent": {"450 nm": 3, "550 nm": 3, "633 nm": 11, "650 nm": 13}, "permittivity_at_633_nm": {"ε1": 0.51, "ε2": 1.4}, "dip_in_reflectance": {"wavelength_nm": 520, "reflectance_percent": 1}, "interband_ε2": {"0.5 eV": 17, "0.75 eV": 3.5, "1 eV": 1.0, "1.25 eV": 0.32, "1.5 eV": 1.0, "2 eV": 1.3, "3 eV": 0.04, "5 eV": 0.01}, "colour_CIELAB": {"L*": 25, "a*": 26, "b*": 7, "C*": 27}, "sunlight_absorbed_by_an_opaque_piece_percent": 69, "daylight_through_a_10_nm_film_percent": 92, "absorption_of_a_small_sphere_in_water_um2_per_um3": {"400 to 700 nm": 7.1, "700 to 1350 nm": 30}, "mean_interband_ε2_from_800_to_2500_nm": 3.1}, "structure": {"cell": {"a": 4.177}, "sites": [["Ba", "1a", 0, 0, 0], ["Sc", "1b", 0.5, 0.5, 0.5], ["O", "3c", 0, 0.5, 0.5]], "relaxed_in": "r²SCAN", "starting_structure": "a calculated one from the Materials Project"}, "ground_state": {"method": "r²SCAN", "program": "dft", "energy_above_hull_meV_per_atom": 101, "magnetic_order": "ferromagnetic"}, "notes_on_the_results": {"notes": ["With the transitions between bands, the lowest plasmon lies at 1.40 eV, where the mean ε₁ rises through zero and ε₂, with the free electrons' part, is 0.56.", "Up to 8 eV, the mean ε₂ of the transitions between bands has local peaks of 2.8 at 1.7 eV and 4.3 at 7.5 eV. It is already over 1 at 0.3 eV, the lowest energy that is looked at, so no onset is given. But it falls under 1 higher up. Counting only energies below 5 eV, it stays there longest from 2.10 eV, and that stretch ends at 5.48 eV. It stays under 1 from the plasmon up to 1.50 eV, which is a clear window of 0.09 eV, less than the transitions are smeared by.", "Between 0.5 and 5 eV, a small sphere of it in water absorbs with its most prominent peak at 1.15 eV, where its cross-section for each volume is 136 μm² per μm³ and ε is −3.5 + 0.91i. The sphere's plasmon needs ε₁ near −3.5 and a small ε₂."]}, "run_times": {"this_property": ["r²SCAN single point with independent-particle optics (5 atoms, 12×12×12 k-mesh, 34 empty bands, spin-polarised): 3.6 min on 4 vCPUs (AMD EPYC)."]}}